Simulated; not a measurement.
{"formula": "ZrF4", "space_group": "P4_2/m", "property": "pair of antisites", "of": {"defect": "F and Zr on each other's sites", "ends_as": "another defect, in which an exchanged atom lies far from the site that it was given", "charge": 0}, "method": {"name": "r²SCAN supercell, relaxed in a fixed cell", "program": "dft", "known_error": "It wasn't checked against measurement; in our tests larger cells changed it by up to 0.52 eV, and may change it by more where the two atoms aren't neighbours or leave their sites."}, "notes": ["Two nearby atoms of unlike elements, from among F and Zr, were exchanged in a supercell of 80 atoms that repeats every 11.1 Å, and all atoms were relaxed in the fixed cell.", "Only the neutral defect was calculated, though in a crystal with a gap a charged one may cost less.", "An element's sites are numbered in the order in which the structure lists them.", "The remaining notes are on the crystal's structure and ground state.", "The gap of a halide in r²SCAN is typically 25 to 35% too narrow, by our tests."], "caution": "Some of these results are doubtful; see the notes after them.", "values": {"energy_to_exchange_two_nearby_atoms_eV": 6.89}, "structure": {"cell": {"a": 7.917, "c": 7.73}, "sites": [["Zr", "8k", 0.1804, 0.3173, 0.2301], ["F", "4i", 0, 0.5, 0.2982], ["F", "4j", 0.1646, 0.4617, 0], ["F", "4j", 0.2082, 0.1715, 0], ["F", "4j", 0.3188, 0.8046, 0], ["F", "8k", 0.0597, 0.7886, 0.1928], ["F", "8k", 0.2968, 0.5638, 0.2871]], "relaxed_in": "r²SCAN", "starting_structure": "a measured one from the Crystallography Open Database"}, "ground_state": {"method": "r²SCAN", "program": "dft", "energy_above_hull_meV_per_atom": 0, "magnetic_order": "none"}, "notes_on_the_results": {"notes": ["The cheapest pair that stays exchanged is F6–Zr (4.31 Å), whose exchange takes 6.89 eV.", "The exchanged Zr ends 1.2 Å and the exchanged F ends 1.6 Å from the site that it was given, so the energy is that of what the swap turns into, and not of a plain pair of antisites. The distances that shorten by 0.4 Å or more, to under 3.6 Å, are 1 F–Zr from 3.56 to 1.89 Å, 1 F–Zr from 4.04 to 1.98 Å, 2 F–Zr from 2.45 to 2.04 Å, 1 F–Zr from 3.01 to 2.11 Å, 3 F–Zr from 3.58 to 2.17 Å, 2 F–Zr from 3.33 to 2.17 Å and 66 more, which may include new bonds. In all, 3 Zr and 11 F move by 0.7 to 1.6 Å.", "The crystal's gap in r²SCAN is 5.83 eV, and the swap leaves 2.0 electrons in it, about 0.3 eV above the valence band. Further filled levels lie up to about 0.3 eV above the valence band.", "One Zr lies 5.7 Å away, about as far as the supercell reaches, yet its bond to one F, which is 5.9 Å from the defect, goes from 2.20 to 2.07 Å. So the distortion may be that of the defect and its copies together, and a lone one's may differ. A learned potential (PET-OMat) gave DFT its first guesses, and looked for other minima only for other pairs. Also relaxed: F2–Zr (3.72 Å), 0.17 eV higher; F4–Zr (4.44 Å), 0.55 eV higher; F1–Zr (3.57 Å), 0.58 eV higher; F5–Zr (4.30 Å), 10.41 eV higher. F2–Zr (2.12 Å), F5–Zr (2.10 Å), F6–Zr (2.20 Å), F1–Zr (2.10 Å), F4–Zr (2.09 Å), F5–Zr (2.14 Å), F3–Zr (2.13 Å), F6–Zr (2.04 Å), F2–Zr (3.70 Å), F6–Zr (3.98 Å), F3–Zr (3.59 Å), F5–Zr (3.87 Å), F5–Zr (4.35 Å), F5–Zr (4.12 Å) and F5–Zr (3.86 Å) don't count, since on relaxing one of the two atoms goes back to its own site, or to another site of its element, or a like atom takes the site that it left. But the exchange of F3–Zr (3.59 Å) then leaves another defect, with an atom of F 1.5 Å from the nearest F site. That takes only about 1.4 eV, on the relaxation's k-points and with no further check, so the crystal may disorder more easily than its swap suggests. Further pairs were relaxed only with that potential, which puts F6–Zr (4.27 Å), F4–Zr (4.39 Å) and F4–Zr (4.45 Å) higher, though it can misrank them, but can't rule out F6–Zr (3.92 Å), F4–Zr (4.64 Å) and F4–Zr (4.57 Å). The relaxation kept any symmetry that the pair has, which may be all that stops its atoms from going back."]}, "run_times": {"this_property": ["The learned potential PET-OMat, relaxations of a supercell with an antisite pair, 2 runs (80 atoms): 83 s (8 defect positions) and 5.0 min (18 defect positions) on 16 vCPUs.", "r²SCAN relaxation in a fixed cell, 21 runs (80 atoms, 2×2×2 k-mesh): from 29 s (11 steps) to 4.5 min (28 steps) on 16 vCPUs, summing to 38 min.", "r²SCAN single point, 41 runs (80 atoms): from 17 s to 79 s (both of those: 2×2×2 k-mesh, spin-polarised) on 16 vCPUs, summing to 33 min.", "r²SCAN single point, 2 runs (40 atoms): 17 s (16 k-points) and 34 s (32 k-points) on 4 vCPUs (Intel Xeon).", "Together these used 21 vCPU-hours.", "Its runs, timed or not, include those on the perfect crystal."]}}